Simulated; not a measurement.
{"formula": "KLiTiS3", "space_group": "C2/c", "property": "electric field gradients and quadrupole couplings", "method": {"name": "r²SCAN", "program": "dft", "known_error": "In our tests on 74 crystals, 83 quadrupole couplings of various elements lay typically 10% from the measured ones, and within 25% four times in five, though small ones can be far off."}, "notes": ["The gradients are for atoms at rest. Vzz is the tensor's principal value of largest size. A coupling is the size of eQVzz/h, for the isotope's tabulated quadrupole moment Q (Stone, IAEA, INDC(NDS)-0833, 2021). A site's number counts its element's sites in the structure's order.", "The remaining notes are on the crystal's structure and ground state.", "The gap in r²SCAN is typically 20 to 30% too narrow, by our tests."], "structure": {"cell": {"a": 6.657, "b": 12.508, "c": 6.49, "beta": 100.72}, "sites": [["K", "4e", 0, 0.2444, 0.25], ["Li", "4e", 0, 0.9297, 0.25], ["Ti", "4e", 0, 0.5569, 0.25], ["S", "4e", 0, 0.7334, 0.25], ["S", "8f", 0.238, 0.467, 0.5049]], "relaxed_in": "r²SCAN", "starting_structure": "a calculated one, made by putting other elements into a structure from the Materials Project or the Crystallography Open Database and relaxing it with the learned potential PET-OMat"}, "values": {"sites": {"K": {"Vzz_1e21_V_per_m2": 1.19, "asymmetry": 0.63, "isotope": "39K", "quadrupole_coupling_size_MHz": 1.73, "highest_NQR_line_MHz": 0.919}, "Li": {"Vzz_1e21_V_per_m2": 0.037, "asymmetry": 0.8, "isotope": "7Li", "quadrupole_coupling_size_MHz": 0.036, "highest_NQR_line_MHz": 0.02}, "Ti": {"Vzz_1e21_V_per_m2": -1.32, "asymmetry": 0.8, "Vzz_axis": "along b (towards a neighbouring S)", "isotope": "49Ti", "quadrupole_coupling_size_MHz": 7.86, "highest_NQR_line_MHz": 1.57}, "S1": {"Vzz_1e21_V_per_m2": 0.68, "asymmetry": 0.68, "isotope": "33S", "quadrupole_coupling_size_MHz": 1.14, "highest_NQR_line_MHz": 0.612}, "S2": {"Vzz_1e21_V_per_m2": -2.03, "asymmetry": 0.55, "isotope": "33S", "quadrupole_coupling_size_MHz": 3.4, "highest_NQR_line_MHz": 1.78}}}, "ground_state": {"method": "r²SCAN", "program": "dft", "energy_above_hull_meV_per_atom": 0, "magnetic_order": "none"}, "run_times": {"this_property": ["r²SCAN single point with electric field gradients (12 atoms, 160 k-points): 32 s on 4 vCPUs (Intel Xeon)."]}}